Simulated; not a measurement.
{"formula": "YbLuRh4", "space_group": "F-43m", "property": "Bader charges", "method": {"name": "r²SCAN, with Bader's analysis of the density", "program": "our DFT code", "known_error": "In our tests on over 100 crystals, our DFT code's and VASP's mean charges of an element differed by 0.01 e in the median, and by about 0.3 e at most, in perchlorates, where our DFT code's match a calculation with all the electrons."}, "notes": ["A Bader charge is not an oxidation state: in a salt it's usually smaller, and in an alloy it also counts how the atoms share the space.", "Our own script averages the atoms' charges, and gives any maximum of the density on a bond between two like atoms of a non-metal or metalloid to those atoms.", "Electrons between the atoms, as in an electride, count as an atom's unless the density has a maximum there.", "The values leave out spin–orbit coupling.", "The remaining notes are on the crystal's structure and ground state.", "r²SCAN binds trivalent Yb too weakly, by about 0.6 eV for each Yb atom beyond its usual error, and divalent YbCl₂ by 0.4, in our tests against measurement. It also puts Yb's filled 4f levels too high, which narrows the gap of a compound of divalent Yb or closes it.", "r²SCAN can give a metal moments that are too large, or that the real one lacks, and can choose the wrong order."], "caution": "The crystal's structure or ground state is in some doubt; see the notes after the results.", "values": {"mean_charges_e": {"Yb": 1.4, "Lu": 1.63, "Rh": -0.76}, "mean_basin_volumes_Å3": {"Yb": 14.6, "Lu": 14.3, "Rh": 18.5}}, "structure": {"cell": {"a": 7.435}, "sites": [["Yb", "4a", 0, 0, 0], ["Lu", "4c", 0.25, 0.25, 0.25], ["Rh", "16e", 0.6249, 0.6249, 0.6249]], "relaxed_in": "r²SCAN", "starting_structure": "a guess, made by putting other elements into another crystal's structure, and relaxing or resizing it with learned potentials"}, "ground_state": {"method": "r²SCAN", "program": "our DFT code", "energy_above_hull_meV_per_atom": 2, "magnetic_order": "antiferromagnetic", "kind_of_order_is_decided_in_this_method": false}, "notes_on_the_results": {"notes": ["The remaining notes are on the crystal's structure and ground state.", "The magnetic order is undecided, since the lowest states are too close to rank with confidence.", "Spin–orbit coupling takes the ground state's density of states at the Fermi level from 1.40 to 2.02 per eV per atom. So large a change may come from a sharp peak, and is then unreliable.", "Spin–orbit coupling takes the ground state's largest spin moment from 0.36 to 0.24 μB."]}, "run_times": {"this_property": ["Our DFT code, r²SCAN single point with Bader charges (12 atoms, 512 k-points, spin-polarised): 5.8 min on 16 vCPUs (Intel Xeon)."]}}